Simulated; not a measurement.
{"formula": "Sc2Co2Zn", "space_group": "Immm", "property": "relaxed structure and formation energy", "method": {"name": "r²SCAN", "program": "dft", "known_error": "On magnetic metals in our tests, it missed measured formation enthalpies by 0.08 eV per atom and volumes by 2% on average. Its competing phases and elements may have used any of our builds. Put on one zero, their energies agreed within 0.13 meV per atom in nine of ten, but about one magnetic run in fifty ended in another state."}, "notes": ["A learned potential took the relaxation's first steps, and DFT finished it. No distortion of lower symmetry was looked for, except any that an order of spins or orbitals brings, so the crystal may be unstable against one.", "The hull is built from a list of measured and predicted phases of these elements, in the same method. Most of those were relaxed by a learned potential and then loosely by DFT, which in a few left the potential's cell as it was.", "In our tests the cohesive energies of 22 transition metals missed by 0.4 eV per atom on average, and a compound carries its elements' errors in proportion.", "The states at the Fermi level are averaged over about 0.1 eV.", "The formation energy is relative to hcp Sc (ferromagnetic in r²SCAN, unlike the real metal; the moments lower that metal by about 40 meV per Sc atom), ferromagnetic fcc Co (lower in r²SCAN than its usual form) and hcp Zn.", "Our list of phases has no other structure of this formula, so none was compared.", "r²SCAN puts the magnetic metals Cr, Fe and Co too low in energy beside many of their compounds, so one that has been made can seem unstable, most of all where that element is among its competing phases. In our tests, the formation energies of CoSb, Co₂P, Zr₂Co, HfCo₂, FeGe, FeSi and Cr₃Si lay about 0.1 to 0.2 eV per atom above measured ones, but those of Pt's alloys with Cr or Fe (CrPt₃, FePt, FePt₃ and Fe₃Pt) lay about as far below.", "r²SCAN can give a metal moments that are too large, or that the real one lacks, and can choose the wrong order."], "structure": {"cell": {"a": 4.05, "b": 5.159, "c": 7.457}, "sites": [["Sc", "4i", 0, 0, 0.2929], ["Co", "4g", 0, 0.2818, 0], ["Zn", "2b", 0, 0.5, 0.5]], "relaxed_in": "r²SCAN", "before_relaxation": {"source": "a calculated one, made by putting other elements into a structure from the Materials Project or the Crystallography Open Database and relaxing it with the learned potential PET-OMat", "space_group": "Immm", "cell": {"a": 3.971, "b": 5.282, "c": 7.516}, "sites": [["Sc", "4i", 0, 0, 0.2921], ["Co", "4g", 0, 0.2862, 0], ["Zn", "2b", 0, 0.5, 0.5]]}}, "values": {"formation_energy_eV_per_atom": -0.261, "energy_above_hull_meV_per_atom": 75, "cohesive_energy_eV_per_atom": 4.06, "band_gap_eV": 0.0, "states_at_fermi_level_per_eV_per_atom": 0.57, "unenhanced_sommerfeld_coefficient_mJ_per_K2_per_mol_of_atoms": 1.34, "density_g_per_cm3": 5.82, "volume_Å3_per_atom": 15.58, "magnetic_order": "antiferromagnetic", "kind_of_order_is_decided_in_this_method": true, "net_moment_μB_per_formula_unit": 0.0, "dimensions_of_bonding": 3, "is_polar": false, "nearest_neighbours_Å": {"Co–Co": 2.25, "Co–Zn": 2.49, "Sc–Co": 2.62}, "neighbours": {"Sc": "6 Co (2 at 2.62 and 4 at 2.78 Å), 4 Zn (2 at 2.98 and 2 at 3.01 Å) and 5 Sc (1 at 3.09 and 4 at 3.34 Å)", "Co": "1 Co at 2.25 Å, 2 Zn at 2.49 Å and 6 Sc (2 at 2.62 and 4 at 2.78 Å)", "Zn": "4 Co at 2.49 Å and 8 Sc (4 at 2.98 and 4 at 3.01 Å)"}, "lowest_mixture_of_other_formulas": [{"formula": "ScCo2", "space_group": "Fd-3m", "share_of_atoms": 0.45, "formation_energy_eV_per_atom": -0.275, "structure_is_from": "the Materials Project"}, {"formula": "Sc2CoZn", "space_group": "P4/mmm", "share_of_atoms": 0.4, "formation_energy_eV_per_atom": -0.376, "structure_is_from": "Alexandria"}, {"formula": "ScZn2", "space_group": "P6/mmm", "share_of_atoms": 0.15, "formation_energy_eV_per_atom": -0.407, "structure_is_by_analogy": true}], "energy_above_that_mixture_meV_per_atom": 75}, "notes_on_the_results": {"notes": ["The relaxed crystal is itself among the listed phases, one from Alexandria."]}, "run_times": {"relaxation_and_ground_state": ["r²SCAN single point, 6 runs: from 7 s (5 atoms, 576 k-points, light settings) to 31 s (5 atoms, 1,152 k-points, spin-polarised) on 4 vCPUs (AMD EPYC), summing to 94 s.", "r²SCAN single point, 6 runs (10 atoms, spin-polarised): from 8 s to 15 s (both of those: 288 k-points, light settings) on 16 vCPUs (AMD EPYC), summing to 68 s.", "r²SCAN relaxation, 3 runs (spin-polarised): from 14 s (5 atoms, 576 k-points, 6 steps) to 33 s (10 atoms, 576 k-points, 5 steps) on 16 vCPUs, summing to 62 s.", "r²SCAN single point, 2 runs (spin-polarised, light settings): 2.1 min (10 atoms, 270 k-points) and 3.1 min (5 atoms, 576 k-points) on 4 vCPUs (AMD EPYC).", "r²SCAN single point (10 atoms, 288 k-points, spin-polarised, light settings): 23 s on 16 vCPUs (AMD EPYC).", "r²SCAN single point with band energies (10 atoms, 576 k-points, bands at 250 k-points, spin-polarised): 24 s on 16 vCPUs (AMD EPYC).", "Together these used 74 vCPU-minutes."]}}